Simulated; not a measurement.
{"formula": "C5H9DyN2O8", "space_group": "C222_1", "property": "Pockels effect", "method": {"name": "r²SCAN perturbation theory for χ⁽²⁾, the Raman tensors and the Born charges, and r²SCAN+rVV10 finite displacements for the vibrations at Γ, in a clamped cell at 0 K and at low optical frequency", "program": "Our DFT code, with our own scripts for combining those by Veithen, Gonze and Ghosez's formula", "known_error": "The error of these figures isn't known, since our tests against measurement counted no such run."}, "notes": ["The groups that contain hydrogen are held in one orientation here. In a real crystal such groups often turn or are disordered, which can average their share of the effect away.", "The remaining notes are on the crystal's structure and ground state.", "Dy is calculated as trivalent, with its 4f electrons held in the core, so their moment and levels are left out. Its PAW file is pslibrary's, regenerated with an added f projector that was set by agreement with VASP.", "The gap in r²SCAN+rVV10 is usually too narrow, but the 4f levels that are left out, above all Pr's and Tb's, can really lie inside a wide gap, and make the real one narrower still."], "structure": {"cell": {"a": 6.61, "b": 18.393, "c": 8.362}, "sites": [["N", "8c", 0.1403, 0.0603, 0.3335], ["H", "4a", 0.2559, 0, 0], ["H", "4b", 0, 0.1525, 0.25], ["H", "4b", 0, 0.813, 0.25], ["H", "8c", 0.1588, 0.0052, 0.3276], ["H", "8c", 0.1953, 0.2099, 0.0505], ["H", "8c", 0.2373, 0.0911, 0.3999], ["Dy", "4b", 0, 0.3568, 0.25], ["C", "4a", 0.4229, 0, 0], ["C", "4b", 0, 0.0933, 0.25], ["C", "4b", 0, 0.8728, 0.25], ["C", "8c", 0.2295, 0.2564, 0.9712], ["O", "8c", 0.0137, 0.4494, 0.0699], ["O", "8c", 0.1654, 0.0953, 0.7738], ["O", "8c", 0.1745, 0.3183, 0.0166], ["O", "8c", 0.1789, 0.256, 0.3426]], "relaxed_in": "r²SCAN+rVV10", "starting_structure": "a measured one from the Crystallography Open Database"}, "values": {"largest_r_pm_per_V": null, "largest_n3r_pm_per_V": null, "largest_n3r_over_the_permittivity_along_the_field_pm_per_V": null}, "ground_state": {"method": "r²SCAN+rVV10", "program": "our DFT code", "energy_above_hull_meV_per_atom": 125, "magnetic_order_without_4f_moments": "none"}, "notes_on_the_results": {"notes": ["This run failed a check, so its figures are only in these notes, as calculated, and aren't given as values. The polar vibrations' springs are so weak, above all that of the one at 79 cm⁻¹, that an error of 0.06 eV/Å² in the force constants could change the result by more than a quarter. That vibration's kinetic energy is 44% N, 26% C, 15% O and 14% H.", "The electrons' response keeps r²SCAN's own gap, which is about 5.1 eV on its k-mesh, though a mesh can miss the band edges. The cell is clamped, as above its acoustic resonances, so the part that a piezoelectric strain adds is left out.", "r in pm/V, with its electrons' and its ions' parts in brackets, and x, y and z along a, b and c: r₆₃ = +2.70 (+0.18, +2.52), r₅₂ = +0.43 (+0.20, +0.23), r₄₁ = +0.18 (+0.19, −0.01), and symmetry gives the rest.", "The largest coefficient for any polarisation of the light and direction of the field is 2.70 pm/V, for light polarised at θ = 90° from z and φ = 45° from x, and a field along c. The clamped permittivity along that field is 5.54.", "Of that coefficient, taken as positive, the electrons give +0.18 pm/V and the ions +2.52. The ions' largest parts come from the vibrations at 79 cm⁻¹ (+0.81 pm/V, with its kinetic energy 44% on N, 26% on C, 15% on O and 14% on H), 100 cm⁻¹ (+0.59 pm/V, with 54% on O, 18% on C and 13% on N) and 125 cm⁻¹ (−0.46 pm/V, with 55% on N, 16% on C and 15% on H). With the force constants stiffer by an assumed error of 0.06 eV/Å², the largest r would be about 2.17 pm/V. With them as much softer, it could change far more.", "The electrons' refractive index n at low frequency is 1.576 for light polarised along a, 1.614 along b and 1.540 along c. A field E changes the refractive index n by −n³rE/2.", "The product n³r reaches 11.0 pm/V, for about the same light and field as r.", "The ratio of n³r to the clamped permittivity along the field reaches 1.98 pm/V, for about the same light and field as r."]}, "run_times": {"this_property": ["Our DFT code, r²SCAN DFPT Raman tensors and χ⁽²⁾ with their ground state (50 atoms, 6 k-points, 96-point k-mesh for the field's response in a reduced basis): 14 min on 16 vCPUs (AMD EPYC).", "Our DFT code, r²SCAN+rVV10 finite-difference Γ-point phonons with their ground state (50 atoms, 24 k-points): 51 min on 16 vCPUs (AMD EPYC).", "Our DFT code, r²SCAN DFPT permittivity and Born charges with their ground state (50 atoms, 24 k-points): 6.0 min on 16 vCPUs (Intel Xeon).", "Together these used 19 vCPU-hours."]}}